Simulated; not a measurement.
{"formula": "C15H20Cl2SiZr", "space_group": "P-1", "property": "refractive index and optical absorption", "method": {"name": "r²SCAN+rVV10 by independent particles, moved to HSE06's gap, without excitons, local fields, phonons or spin–orbit coupling", "program": "dft", "known_error": "In our tests on three crystals of molecules or rare-gas atoms the refractive index was 6 to 9% too high, partly because their relaxed cells are denser than the measured ones."}, "notes": ["The onsets rest on HSE06's gap, which is too narrow in such crystals, and leave out excitons, which lower a real edge and so take back much of that error, or reverse it. In our two tests, that gap lay 0.3 and 0.4 eV above the measured edge of absorption.", "Coordinates of k are in the reciprocal axes of the conventional cell.", "The remaining notes are on the crystal's structure and ground state.", "In a crystal of molecules, the gap in r²SCAN+rVV10 was typically 35 to 45% narrower than by G₀W₀ in our tests."], "values": {"refractive_index_at_long_wavelengths": 1.76, "electronic_permittivity": 3.11, "refractive_index_at_589_nm": 1.8, "refractive_index_at_589_nm_by_polarisation": {"at 23° from b": 1.8, "at 44° from c": 1.8, "at 46° from c": 1.81}, "birefringence_at_long_wavelengths": 0.015, "birefringence_at_589_nm": 0.016, "abbe_number": 27, "onset_of_direct_absorption_at_1_per_μm_eV": 3.89, "onset_above_band_gap_eV": 0.05, "onset_of_direct_absorption_at_10_per_μm_eV": 3.89, "direct_absorption_at_589_nm_per_μm": 0, "efficiency_of_an_ideal_solar_cell_0.5_μm_thick_by_direct_absorption_percent": 0.1}, "structure": {"cell": {"a": 7.726, "b": 9.766, "c": 12.232, "alpha": 73.42, "beta": 77.12, "gamma": 67.69}, "sites": [["Zr", "2i", 0.1575, 0.0292, 0.2489], ["Si", "2i", 0.251, 0.3336, 0.2536], ["C", "2i", 0.0056, 0.2853, 0.1289], ["C", "2i", 0.0327, 0.3086, 0.2328], ["C", "2i", 0.089, 0.7534, 0.6781], ["C", "2i", 0.1339, 0.7846, 0.8467], ["C", "2i", 0.1592, 0.2818, 0.8116], ["C", "2i", 0.1928, 0.8075, 0.7275], ["C", "2i", 0.2243, 0.4108, 0.381], ["C", "2i", 0.3563, 0.0193, 0.3858], ["C", "2i", 0.3703, 0.2456, 0.8116], ["C", "2i", 0.3512, 0.4348, 0.1161], ["C", "2i", 0.389, 0.1257, 0.2828], ["C", "2i", 0.4254, 0.3868, 0.7575], ["C", "2i", 0.4373, 0.8713, 0.364], ["C", "2i", 0.4814, 0.1179, 0.7522], ["C", "2i", 0.4849, 0.0391, 0.1978], ["H", "2i", 0.077, 0.3754, 0.8542], ["H", "2i", 0.0988, 0.7596, 0.5873], ["H", "2i", 0.0819, 0.3129, 0.0448], ["H", "2i", 0.1258, 0.3167, 0.7234], ["H", "2i", 0.1806, 0.8189, 0.9083], ["H", "2i", 0.1151, 0.1838, 0.8553], ["H", "2i", 0.1401, 0.5313, 0.3682], ["H", "2i", 0.1587, 0.3494, 0.4577], ["H", "2i", 0.2946, 0.862, 0.6817], ["H", "2i", 0.2726, 0.5567, 0.0988], ["H", "2i", 0.2802, 0.0472, 0.4667], ["H", "2i", 0.3637, 0.3981, 0.3975], ["H", "2i", 0.346, 0.4754, 0.8052], ["H", "2i", 0.3918, 0.4333, 0.6691], ["H", "2i", 0.3495, 0.3917, 0.0432], ["H", "2i", 0.3998, 0.2055, 0.9012], ["H", "2i", 0.4335, 0.7679, 0.4256], ["H", "2i", 0.4241, 0.6379, 0.2436], ["H", "2i", 0.4733, 0.9161, 0.8918], ["H", "2i", 0.4976, 0.4199, 0.1188], ["Cl", "2i", 0.0261, 0.8422, 0.3806], ["Cl", "2i", 0.2184, 0.9311, 0.077]], "relaxed_in": "r²SCAN+rVV10", "starting_structure": "a measured one from the Crystallography Open Database"}, "ground_state": {"method": "r²SCAN+rVV10", "program": "dft", "energy_above_hull_meV_per_atom": 93, "magnetic_order": "none"}, "notes_on_the_results": {"notes": ["Every transition is moved up by 0.77 eV, which makes the least direct gap 3.89 eV, as in HSE06. The band gap in HSE06 is 3.84 eV, and without phonons nothing is absorbed between the two.", "The transition across r²SCAN+rVV10's least direct gap, at a point near k = (−0.3, 0.07, 0.25), is weak: its Kane energy 2|p|²/m is 0.14 eV, as a mean over polarisations. That is summed over the 2 transitions within about 0.03 eV of the lowest. The first transition at that point whose mean Kane energy is 1 eV or more lies 1.66 eV higher. But absorption is strong just above that gap, so the transition across the least direct gap doesn't describe the edge.", "Some polarisation reaches 1 per μm at 3.89 eV, and each has done so by 5.00 eV. But they don't all reach it at once until 5.46 eV.", "Up to 11 eV, the mean ε₂, smoothed by 0.1 eV, has 6 peaks, of which the lowest in energy and the most prominent are 1.1 at 4.5 eV, 2.0 at 5.6 eV, 3.6 at 6.5 eV and 3.2 at 7.8 eV."]}, "run_times": {"this_property": ["HSE06 single point with band energies (78 atoms, 8 k-points, bands at 5 k-points): 41 s on 32 vCPUs (Intel Xeon).", "r²SCAN+rVV10 single point with independent-particle optics (78 atoms, 24 k-points, 12-point k-mesh for the optics, 313 bands, k·p interpolation between the k-points): 76 s on 16 vCPUs (Intel Xeon).", "r²SCAN+rVV10 single point with independent-particle optics (78 atoms, 24 k-points, 1 k-point for the optics, 120 empty bands): 54 s on 16 vCPUs (Intel Xeon).", "Together these used 57 vCPU-minutes."]}}